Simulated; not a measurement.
{"formula": "CaInGa2", "space_group": "P4/mmm", "property": "optical response and colour of a metal", "method": {"name": "r²SCAN", "program": "dft", "known_error": "In our tests on 21 metals, its reflectance near 633 nm missed the measured one by 4 percentage points in the median, but by 19 to 28 in copper, TiN and AuAl₂, and in an earlier test by 38 in VN."}, "notes": ["The spectrum is that of independent particles, without local fields or spin–orbit coupling. The free electrons' damping isn't calculated, but taken as 0.1 eV. The transitions between bands are smeared by 0.1 eV, and their lifetimes, which would smooth peaks and dips, are left out.", "A reflectance is a flat surface's at normal incidence, and the colour is that of its mirror reflection in daylight. They and ε are means over polarisations. The film is free-standing and has that mean ε, and the sunlight is AM1.5G. The sphere is far smaller than the wavelength, and a value for a range is a mean over photon energy.", "The lowest plasmon is taken as the first energy at which ε₁ rises through zero with an ε₂ under 2, or under 5 if that zero is sharp. The strongest peak of energy loss can lie far higher. Over 8 eV ε₁ often grazes zero, so the plasmon can be many eV wide, and another zero could have counted. Its energy hasn't been tested against measurement."], "values": {"unscreened_plasma_energy_of_free_electrons_eV": 7.68, "least_unscreened_plasma_energy_over_polarisations_eV": 7.59, "polarisation_of_plasmon_and_onset": "none, as they are those of the mean ε", "lowest_plasmon_eV": 12.63, "interband_onset_eV": null, "reflectance_percent": {"450 nm": 81, "550 nm": 82, "633 nm": 83, "650 nm": 83}, "permittivity_at_633_nm": {"ε1": -28, "ε2": 17}, "interband_ε2": {"0.5 eV": 82, "0.75 eV": 52, "1 eV": 63, "1.25 eV": 46, "1.5 eV": 31, "2 eV": 16, "3 eV": 5.3, "5 eV": 3.7}, "plasmonic_quality_−ε1/ε2_at_633_nm": 1.6, "colour_CIELAB": {"L*": 93, "a*": 0, "b*": 0, "C*": 0}, "sunlight_absorbed_by_an_opaque_piece_percent": 17, "daylight_through_a_10_nm_film_percent": 20, "width_of_hyperbolic_range_eV": 0.0, "absorption_of_a_small_sphere_in_water_um2_per_um3": {"400 to 700 nm": 8.8, "700 to 1350 nm": 1.8}, "mean_interband_ε2_from_800_to_2500_nm": 52}, "structure": {"cell": {"a": 4.493, "c": 4.318}, "sites": [["Ca", "1a", 0, 0, 0], ["In", "1c", 0.5, 0.5, 0], ["Ga", "2e", 0, 0.5, 0.5]], "relaxed_in": "r²SCAN", "starting_structure": "a calculated one from the Alexandria database"}, "ground_state": {"method": "r²SCAN", "program": "dft", "energy_above_hull_meV_per_atom": 169, "magnetic_order": "none"}, "notes_on_the_results": {"notes": ["The free electrons' plasma energy is 7.68 eV (7.7 across c and 7.6 along c). With the transitions between bands, the lowest plasmon lies at 12.63 eV, where the mean ε₁ rises through zero and ε₂, with the free electrons' part, is 0.13.", "Up to 8 eV, the mean ε₂ of the transitions between bands has a local peak of 4.8 at 5.7 eV. It is already over 1 at 0.3 eV, the lowest energy that is looked at, so no onset is given. A clear window, in which it stays under 1 just above the plasmon, is looked for only where the plasmon lies under 5 eV.", "At 633 nm, depending on the polarisation, it reflects 84% across c and 81% along c, a contrast of 2 points by the unrounded values.", "The absorption of a small sphere of it in water has no strong, clear peak between 0.5 and 5 eV, but rises to 135 μm² per μm³ by 5 eV. The sphere's plasmon needs ε₁ near −3.5 and a small ε₂."]}, "run_times": {"this_property": ["r²SCAN single point with independent-particle optics (4 atoms, 686 k-points, 57 bands, k·p interpolation between the k-points): 54 s on 4 vCPUs (Intel Xeon)."]}}